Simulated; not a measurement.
{"formula": "Bi2Mo3O12", "space_group": "P2_1/c", "property": "point defect", "of": {"defect": "Tm on Bi's site", "site": ["Bi", "4e", 0.2634, 0.6329, 0.7562]}, "method": {"name": "HSE06 supercell at one k-point, with the atoms held where r²SCAN left them after a search in PBEsol, and corrected for its size, with the 4f electrons of Tm held in the core, as many as Tm³⁺ has", "program": "VASP 6.6.1, with our DFT code for the band gap and the permittivities, and pydefect 0.10.1 for the correction", "known_error": "This sort of defect wasn't checked systematically, but donors' levels deeper than 0.1 eV were 0.3 eV from measured ones on average, and anion vacancies' 0.5 eV; any level at which the 4f shell of Tm gains or loses an electron is missing, and so is any charge that needs one."}, "notes": ["An electron that might trap itself beside it wasn't sought. This Tm has no valence electron left to give once the defect's charge is 0, so at +2 the further holes are on the host's atoms, some of which may have formed a new bond. Only the nearest neighbours are listed, so longer bonds may be left out.", "In such a compound of Bi and Mo, HSE06's gap may be too wide as well as too narrow, and the levels' depths err with it.", "The remaining notes are on the crystal's structure and ground state.", "With spin–orbit coupling a gap in r²SCAN is usually too narrow, so it needn't be nearer the real one than the gap without."], "caution": "Some of these results are doubtful; see the notes after them.", "values": {"host_band_gap_eV": 3.68, "stable_charges": null, "transition_levels": [{"charges": "+2/0", "above_valence_band_eV": null, "below_conduction_band_eV": null}]}, "structure": {"cell": {"a": 7.709, "b": 11.463, "c": 11.951, "beta": 114.61}, "sites": [["Bi", "4e", 0.09, 0.1294, 0.4181], ["Bi", "4e", 0.2634, 0.6329, 0.7562], ["Mo", "4e", 0.0435, 0.6139, 0.4191], ["Mo", "4e", 0.2601, 0.1321, 0.8006], ["Mo", "4e", 0.4241, 0.6501, 0.1073], ["O", "4e", 0.0444, 0.2087, 0.8007], ["O", "4e", 0.0606, 0.0542, 0.2394], ["O", "4e", 0.1276, 0.2108, 0.0783], ["O", "4e", 0.1345, 0.5493, 0.5777], ["O", "4e", 0.1564, 0.0584, 0.6603], ["O", "4e", 0.2219, 0.6962, 0.1489], ["O", "4e", 0.2319, 0.7043, 0.4328], ["O", "4e", 0.2962, 0.5606, 0.9791], ["O", "4e", 0.3035, 0.0289, 0.9111], ["O", "4e", 0.3754, 0.2069, 0.4284], ["O", "4e", 0.4568, 0.0503, 0.2799], ["O", "4e", 0.4881, 0.185, 0.7973]], "relaxed_in": "r²SCAN", "starting_structure": "a calculated one from the Materials Project"}, "ground_state": {"method": "r²SCAN", "program": "our DFT code", "energy_above_hull_meV_per_atom": 0, "magnetic_order": "none"}, "notes_on_the_results": {"notes": ["Charges from +2 to −2 were calculated, in a supercell of 136 atoms whose images lie 12.0 Å apart. There, at one mean-value k-point, away from Γ, VASP relaxed 16 defect structures with PBEsol, and then, with r²SCAN, the best at each charge that the defect held. A relaxation stops, often at its first step in the second functional, once it is predicted to gain under 4 meV more in the first or 8 meV in the second, and that gain is counted. One that runs out of steps may have up to 50 meV left. The size correction (after Kumagai and Oba) uses a static permittivity of 18 to 37 by axis. Of two sites it is on the one that is lowest at a charge of 0, by 0.11 eV in PBEsol. Its other charges were started only there, and on another site its levels may differ.", "VASP then ran HSE06 on three of the defect's structures and on the perfect cell, with the atoms held. Those are the states that were stable in r²SCAN or might become so, and the hybrid hasn't tested any other charge. The valence-band top is the perfect cell's highest level, moved by r²SCAN's step from its k-point to the true top, and the gap of 3.7 eV is HSE06's by our DFT code. These values leave out spin–orbit coupling, which narrows the ground state's gap by 0.17 eV.", "The study in r²SCAN has these doubts. At a charge of +1 no opposite charge draws the hole, and the perfect crystal may trap one about as deeply, as it did in about half of our other such cases. So that charge's energy and levels aren't settled. Whether a charge more positive than 0 is stable isn't known, since that turns on an energy that this method can't give. The hybrid ran only on its structures, so a level beside a charge of +1 isn't settled here either.", "As the Fermi level rises through the gap, the defect's charge seems to go from +2 to 0. (+2/0) isn't settled, and came out 0.15 eV above the valence-band top and 3.53 eV below the conduction-band bottom. It takes more than one electron at once (negative U), and there the charge +1 lies 0.32 eV higher. No negative state was found to be stable in the gap.", "Counting from the valence-band top, the study from r²SCAN's energies, in the same gap, has (+2/+1) unsettled at 0.00 eV; (+1/0) at 0.16 eV. That study's energy at a charge of +1 isn't plain r²SCAN's, whose self-interaction tends to spread a carrier. The trapped hole's energy is taken from its orbital, as calculated in the same structure without that carrier. Not all of that study's levels are settled.", "At a charge of 0, it has 7 O at 2.16 to 2.46 Å, where Bi had 6 O at 2.17 to 2.61 Å. At a charge of +2, it has 8 O at 2.23 to 2.47 Å, where Bi had 6 O at 2.17 to 2.61 Å, and lies 0.4 Å off the site, and one O atom has moved 1.1 Å off its site.", "At a charge of +2, HSE06 leaves a force of 1.1 eV/Å, net of any in the perfect cell, on an atom, so that state might gain up to some tenths of an eV by relaxing.", "The 4f electrons of Tm are held in the core, so any band edge, level or trapping that they would bring is left out. That near the valence-band top, and at so high a charge, (+2/0) may not lie in the gap at all, given the error of the correction for the cell's size.", "Another form of this crystal is 1 meV per atom lower, so this one may be unstable to a distortion that this supercell can't hold.", "The remaining notes are on the crystal's structure and ground state.", "The ground state's band edges weren't searched for again with spin–orbit coupling, so its gap with that may be too wide.", "Without spin–orbit coupling, a wide gap in r²SCAN of an oxide of Bi is typically within about 10% of the measured edge of absorption."]}, "run_times": {"this_property": ["Our DFT code, r²SCAN single point (68 atoms, 12 k-points): 19 s on 16 vCPUs (AMD EPYC).", "Our DFT code, HSE06 single point with band energies (68 atoms, 6 k-points, bands at 3 k-points): 7.0 min on 32 vCPUs (AMD EPYC).", "Our DFT code, r²SCAN single point with band energies (68 atoms, 24 k-points, bands at 4 k-points): 31 s on 16 vCPUs (AMD EPYC).", "Our DFT code, r²SCAN DFPT Γ-point phonons, permittivity and Born charges with their ground state (68 atoms, 20 k-points, further k-points of its own for the field's response): 13 min on 16 vCPUs (AMD EPYC).", "pydefect, finite-size charge corrections, 23 runs: 2 to 12 s each on 4 vCPUs, summing to 94 s.", "Its runs, timed or not, include those on the perfect crystal, and the semilocal search for the defect's structures."]}}